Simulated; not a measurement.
{"formula": "CsYGeS3", "space_group": "P2_1/m", "property": "relaxed structure and formation energy", "method": {"name": "r²SCAN+rVV10", "program": "our DFT code"}, "notes": ["A learned potential took the relaxation's first steps, and DFT finished it. No distortion of lower symmetry was looked for, except any that an order of spins or orbitals brings, so the crystal may be unstable against one.", "The hull is built from a list of measured and predicted phases of these elements, in the same method. Most of those were relaxed by a learned potential and then loosely by DFT, which in a few left the potential's cell as it was.", "In our tests the cohesive energies of 22 transition metals missed by 0.4 eV per atom on average, and a compound carries its elements' errors in proportion.", "A label such as S1 counts that element's sites, in the structure's order.", "The formation energy is relative to bcc Cs, hcp Y (ferromagnetic in r²SCAN+rVV10, unlike the real metal; the moments lower that metal by about 40 meV per Y atom), diamond Ge and orthorhombic S₈.", "Our list of phases has no other structure of this formula, so none was compared.", "The gap in r²SCAN+rVV10 is typically 20 to 30% too narrow, by our tests."], "structure": {"cell": {"a": 8.756, "b": 3.903, "c": 11.081, "beta": 112.06}, "sites": [["Cs", "2e", 0.2349, 0.25, 0.2779], ["Y", "2e", 0.6338, 0.25, 0.1545], ["Ge", "2e", 0.1309, 0.25, 0.5613], ["S", "2e", 0.1248, 0.25, 0.7674], ["S", "2e", 0.5963, 0.25, 0.9016], ["S", "2e", 0.6786, 0.25, 0.4153]], "relaxed_in": "r²SCAN+rVV10", "before_relaxation": {"source": "a calculated one from the Open Quantum Materials Database", "space_group": "P2_1/m", "cell": {"a": 8.888, "b": 3.953, "c": 11.176, "beta": 111.79}, "sites": [["Cs", "2e", 0.2307, 0.25, 0.2738], ["Y", "2e", 0.6336, 0.25, 0.1533], ["Ge", "2e", 0.1323, 0.25, 0.5646], ["S", "2e", 0.1277, 0.25, 0.7723], ["S", "2e", 0.5927, 0.25, 0.9002], ["S", "2e", 0.6801, 0.25, 0.4132]]}}, "values": {"formation_energy_eV_per_atom": -1.559, "energy_above_hull_meV_per_atom": 48, "cohesive_energy_eV_per_atom": 4.63, "band_gap_eV": 1.36, "gap_is_direct": false, "least_direct_gap_eV": 1.47, "density_g_per_cm3": 3.7, "volume_Å3_per_atom": 29.25, "magnetic_order": "none", "dimensions_of_bonding": 3, "is_polar": false, "nearest_neighbours_Å": {"Ge–S": 2.3, "Y–S": 2.7, "Cs–S": 3.49}, "neighbours": {"Cs": "7 S at 3.49 to 3.74 Å and 1 Ge at 3.58 Å", "Y": "6 S (3 at 2.70 and 3 at 2.77 Å) [YS₆ octahedron, angles 83 to 96°]", "Ge": "3 S (1 at 2.30 and 2 at 2.52 Å) [GeS₃ trigonal pyramid]", "S1": "1 Ge at 2.30 Å, 2 Y at 2.77 Å and 2 Cs at 3.58 Å", "S2": "3 Y at 2.70 Å and 2 Cs at 3.49 Å", "S3": "2 Ge at 2.52 Å, 1 Y at 2.77 Å and 3 Cs (1 at 3.60 and 2 at 3.74 Å)"}, "shortest_distances_of_other_pairs_Å": {"Ge–Ge": 2.93, "Y–Ge": 3.62, "Y–Y": 3.87, "Cs–Cs": 3.9}, "lowest_mixture_of_other_formulas": [{"formula": "CsYGeS4", "space_group": "P2_12_12_1", "share_of_atoms": 0.583, "formation_energy_eV_per_atom": -1.509, "structure_is_by_analogy": true}, {"formula": "CsYS2", "space_group": "P6_3/mmc", "share_of_atoms": 0.333, "formation_energy_eV_per_atom": -2.181, "structure_is_by_analogy": true}, {"formula": "Ge", "share_of_atoms": 0.083}], "energy_above_that_mixture_meV_per_atom": 48}, "repeats": [{"of": "relaxation and ground state", "report": ["VASP relaxed CsYGeS₃ again in r²SCAN+rVV10, from our DFT code's structure but with its own starting spins, with VASP's own PAW files and energies of the elements. Our DFT code's values are in brackets.", "It has space group P2_1/m, with a = 8.759 Å (8.756 Å), b = 3.902 Å (3.903 Å), c = 11.082 Å (11.081 Å), β = 112.10° (112.06°), and no atom shifted by more than 0.006 Å within the cell.", "Formation energy: −1.560 eV per atom (−1.559).", "Volume: 29.25 Å³ per atom (29.25).", "Gap: 1.36 eV (1.36)."], "run_times": {"this_calculation": ["The learned potential PET-OMat, finite-difference Hessian to precondition DFT's relaxation (12 atoms): 12 s on 4 vCPUs (AMD EPYC)."]}}], "notes_on_the_results": {"notes": ["Through its 6 S, Y shares edges with 4 Y and 2 Ge. Through its 3 S, Ge shares edges with 2 Y, and corners with 2 Ge (Ge–S–Ge 102°). That count leaves out Cs.", "No moments survive from a start with parallel spins.", "The band gap is indirect, from a point near k = (0.04, 0.11, −0.05) to Γ. At their nearest, the two edges' k-points lie 0.18 Å⁻¹ apart. The least direct gap lies at Γ. Here k is in the reciprocal axes of the conventional cell."], "on_the_method": {"known_error": "On compounds with a large volume per atom in our tests, it missed measured formation enthalpies by 0.06 eV per atom and volumes by 1.7% on average. Its competing phases and elements may have used any of our builds. Put on one zero, their energies agreed within 0.13 meV per atom in nine of ten, but about one magnetic run in fifty ended in another state."}}, "run_times": {"relaxation_and_ground_state": ["The learned potential PET-MAD, first guess at the structure, which DFT may not use (12 atoms): 9 s on 4 vCPUs (AMD EPYC).", "Our DFT code, r²SCAN+rVV10 single point (12 atoms, 30 k-points, spin-polarised): 14 s on 4 vCPUs (Intel Xeon).", "Our DFT code, r²SCAN+rVV10 single point (12 atoms, 120 k-points): 6 s on 16 vCPUs (Intel Xeon).", "Our DFT code, r²SCAN+rVV10 relaxation (12 atoms, 30 k-points, 7 steps): 11 s on 16 vCPUs (Intel Xeon).", "Our DFT code, r²SCAN+rVV10 single point with band energies, 2 runs (12 atoms, 30 k-points): 3 s (bands at 34 k-points) and 8 s (bands at 69 k-points) on 16 vCPUs.", "Our DFT code, r²SCAN+rVV10 single point with band energies (12 atoms, 30 k-points, bands at 15 k-points): 7 s on 4 vCPUs (AMD EPYC).", "Together these used 9.5 vCPU-minutes."]}}